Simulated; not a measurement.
{"formula": "Sr3MgPt3", "space_group": "Cmcm", "property": "relaxed structure and formation energy", "method": {"name": "r²SCAN", "program": "our DFT code", "known_error": "On alloys and other crystals with few anions or none in our tests, it missed measured formation enthalpies by 0.05 eV per atom and volumes by 1.5% on average. Its competing phases and elements may have used any of our builds. Put on one zero, their energies agreed within 0.13 meV per atom in nine of ten, but about one magnetic run in fifty ended in another state."}, "notes": ["A learned potential took the relaxation's first steps, and DFT finished it. No distortion of lower symmetry was looked for, except any that an order of spins or orbitals brings, so the crystal may be unstable against one.", "The values with spin–orbit coupling rest on a further run, with no atom moved. All the others leave it out. In our tests on six compounds, our DFT code and VASP differed by 0.01 eV per atom on average in the coupling's effect on the formation energy.", "The hull is built from a list of measured and predicted phases of these elements, in the same method. Most of those were relaxed by a learned potential and then loosely by DFT, which in a few left the potential's cell as it was.", "In our tests the cohesive energies of 22 transition metals missed by 0.4 eV per atom on average, and a compound carries its elements' errors in proportion.", "The states at the Fermi level are averaged over about 0.1 eV.", "A label such as Sr1 counts that element's sites, in the structure's order.", "The formation energy is relative to fcc Sr (ferromagnetic in r²SCAN, unlike the real metal; the moments lower that metal by about 8 meV per Sr atom), hcp Mg and fcc Pt.", "Our list of phases has no other structure of this formula, so none was compared."], "values": {"formation_energy_eV_per_atom": -0.856, "energy_above_hull_meV_per_atom": 1, "cohesive_energy_eV_per_atom": 4.3, "band_gap_eV": 0.0, "states_at_fermi_level_per_eV_per_atom": 0.4, "unenhanced_sommerfeld_coefficient_mJ_per_K2_per_mol_of_atoms": 0.94, "density_g_per_cm3": 8.15, "volume_Å3_per_atom": 25.39, "magnetic_order": "none", "formation_energy_with_spin_orbit_eV_per_atom": -0.818, "band_gap_with_spin_orbit_eV": 0.0, "states_at_fermi_level_with_spin_orbit_per_eV_per_atom": 0.41, "dimensions_of_bonding": 3, "is_polar": false, "nearest_neighbours_Å": {"Mg–Pt": 2.68, "Pt–Pt": 2.74, "Sr–Pt": 3.08}, "neighbours": {"Sr1": "7 Pt (2 at 3.08, 4 at 3.35 and 1 at 3.40 Å), 2 Mg at 3.63 Å and 6 Sr (2 at 3.75 and 4 at 3.88 Å)", "Sr2": "6 Pt (3 at 3.18, 2 at 3.22 and 1 at 3.24 Å), 3 Mg (1 at 3.54 and 2 at 3.59 Å) and 5 Sr (1 at 3.75, 2 at 3.88 and 2 at 3.90 Å)", "Mg": "4 Pt at 2.68 Å and 8 Sr (2 at 3.54, 4 at 3.59 and 2 at 3.63 Å) [icosahedron]", "Pt1": "2 Pt at 2.74 Å (121° apart) and 7 Sr (2 at 3.08, 4 at 3.18 and 1 at 3.40 Å)", "Pt2": "2 Mg at 2.68 Å, 2 Pt at 2.74 and 3.02 Å and 6 Sr at 3.18 to 3.35 Å"}, "lowest_mixture_of_other_formulas": [{"formula": "SrPt", "space_group": "P6_3/mmc", "share_of_atoms": 0.571, "formation_energy_eV_per_atom": -0.902, "structure_is_by_analogy": true}, {"formula": "SrMgPt", "space_group": "P4/nmm", "share_of_atoms": 0.429, "formation_energy_eV_per_atom": -0.798, "structure_is_from": "OQMD"}], "energy_above_that_mixture_meV_per_atom": 1}, "structure": {"cell": {"a": 4.416, "b": 11.098, "c": 14.503}, "sites": [["Sr", "4c", 0, 0.0049, 0.25], ["Sr", "8f", 0, 0.2864, 0.1071], ["Mg", "4a", 0, 0, 0], ["Pt", "4c", 0, 0.6984, 0.25], ["Pt", "8f", 0, 0.4229, 0.5858]], "relaxed_in": "r²SCAN", "before_relaxation": {"source": "a calculated one from the Alexandria database", "space_group": "Cmcm", "cell": {"a": 4.462, "b": 11.12, "c": 14.585}, "sites": [["Sr", "4c", 0, 0.0054, 0.25], ["Sr", "8f", 0, 0.2871, 0.1067], ["Mg", "4a", 0, 0, 0], ["Pt", "4c", 0, 0.7009, 0.25], ["Pt", "8f", 0, 0.4226, 0.5858]]}}, "notes_on_the_results": {"notes": ["The relaxed crystal is itself among the listed phases, one from Alexandria.", "No lower state came from starting with parallel spins."]}, "run_times": {"relaxation_and_ground_state": ["The learned potential PET-MAD, first guess at the structure, which DFT may not use (14 atoms): 13 s on 4 vCPUs (Intel Xeon).", "Our DFT code, r²SCAN single point, 2 runs (14 atoms): 12 s (96 k-points, light settings) and 19 s (24 k-points, spin-polarised) on 4 vCPUs (AMD EPYC).", "Our DFT code, r²SCAN single point, 3 runs (14 atoms): from 7 s to 11 s (both of those: 96 k-points, spin-polarised, light settings) on 16 vCPUs (AMD EPYC), summing to 29 s.", "Our DFT code, r²SCAN relaxation (14 atoms, 120 k-points, 5 steps): 17 s on 16 vCPUs (AMD EPYC).", "Our DFT code, r²SCAN single point with band energies (14 atoms, 180 k-points, bands at 150 k-points): 28 s on 16 vCPUs (AMD EPYC).", "Our DFT code, r²SCAN single point with density of states (14 atoms, 54 k-points, 432-point k-mesh for the density of states): 17 s on 16 vCPUs (AMD EPYC).", "Our DFT code, r²SCAN+SOC single point with density of states (14 atoms, 54 k-points, 432-point k-mesh for the density of states): 46 s on 16 vCPUs (AMD EPYC).", "Together these used 39 vCPU-minutes."]}}